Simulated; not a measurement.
{"formula": "La2Rh2CuGe3", "space_group": "Amm2", "property": "plasma frequency and Fermi velocity", "method": {"name": "r²SCAN", "program": "The DFT code and BoltzTraP2 26.3.1", "known_error": "In our tests on 28 metals, its plasma frequencies missed the measured ones by 13% in the median and were mostly too high, most of all in the magnets Fe and FeSn, at 1.7 and 2.6 times the measured."}, "notes": ["BoltzTraP2 interpolated the bands from 1573 irreducible k-points. The sums over the Fermi surface are at 300 K, without spin–orbit coupling. The plasma frequency is Drude's, unscreened. All electrons are taken to have one mean free path λ, which isn't calculated. Correlations that make electrons heavier are left out."], "values": {"plasma_frequency_eV": 3.26, "rms_fermi_velocity_1e5_m_per_s": 3.63, "resistivity_times_mean_free_path_1e-16_ohm_m2": 20.4, "lowest_plasma_frequency_eV": 2.48, "highest_plasma_frequency_eV": 4.08, "resistivity_times_mean_free_path_along_best_axis_1e-16_ohm_m2": 16.4, "resistivity_times_mean_free_path_along_worst_axis_1e-16_ohm_m2": 23.7}, "structure": {"cell": {"a": 4.208, "b": 4.226, "c": 17.781}, "sites": [["La", "2a", 0, 0, 0], ["La", "2b", 0.5, 0, 0.2108], ["Rh", "2a", 0, 0, 0.3539], ["Rh", "2b", 0.5, 0, 0.8543], ["Cu", "2a", 0, 0, 0.639], ["Ge", "2a", 0, 0, 0.779], ["Ge", "2b", 0.5, 0, 0.4273], ["Ge", "2b", 0.5, 0, 0.5744]], "relaxed_in": "r²SCAN", "starting_structure": "a calculated one, made by putting other elements into a structure from the Materials Project or the Crystallography Open Database and relaxing it with the learned potential PET-OMat"}, "ground_state": {"method": "r²SCAN", "program": "dft", "energy_above_hull_meV_per_atom": 0, "magnetic_order": "none"}, "notes_on_the_results": {"notes": ["The plasma frequency is 4.08 eV along c, 3.00 along a and 2.48 along b, with a root mean square of 3.26. On their own k-mesh, these sums have 0.61 states per eV and atom at the Fermi level.", "The resistivity times λ is 16.4 × 10⁻¹⁶ Ω m² along c, 22.6 along a and 23.7 along b, with a harmonic mean of 20.4."]}, "run_times": {"this_property": ["r²SCAN single point with band energies (8 atoms, 270 k-points, bands at 102 k-points): 39 s on 4 vCPUs (AMD EPYC).", "r²SCAN single point with band energies, 7 runs (8 atoms, 270 k-points): from 17 s (bands at 238 k-points) to 33 s (bands at 786 k-points) on 16 vCPUs (AMD EPYC), summing to 3.0 min.", "BoltzTraP2, band interpolation and Boltzmann transport, 4 runs (8 atoms, 5 bands): from 4 s (102 irreducible k-points) to 15 s (1,573 irreducible k-points) on 4 vCPUs (AMD EPYC), summing to 28 s.", "Together these used 53 vCPU-minutes."]}}